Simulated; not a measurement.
{"formula": "Ca3Au2Bi2", "space_group": "Cmmm", "property": "electric field gradients and quadrupole couplings", "method": {"name": "r²SCAN+rVV10", "program": "dft", "known_error": "These runs use's own PAW data, which differ from the ground state's."}, "notes": ["Spin–orbit coupling is left out, which can move the gradients at and beside Au and Bi. In our tests it moved some heavy elements' by next to nothing, and Bi's in Bi₂Se₃ by over half."], "caution": "Some of these results are doubtful; see the notes after them.", "values": {"sites": {"Ca1": {"Vzz_1e21_V_per_m2": 0.56, "asymmetry": 0.78, "isotope": "43Ca", "quadrupole_coupling_size_MHz": 0.553, "highest_NQR_line_MHz": 0.111}, "Ca2": {"Vzz_1e21_V_per_m2": 0.86, "asymmetry": 0.15, "isotope": "43Ca", "quadrupole_coupling_size_MHz": 0.848, "highest_NQR_line_MHz": 0.181}, "Au": {"Vzz_1e21_V_per_m2": 35.2, "asymmetry": 0.27, "isotope": "197Au", "quadrupole_coupling_size_MHz": 465, "highest_NQR_line_MHz": 235}, "Bi": {"Vzz_1e21_V_per_m2": -52.5, "asymmetry": 0.71, "Vzz_axis": "along a", "isotope": "209Bi", "quadrupole_coupling_size_MHz": 535, "highest_NQR_line_MHz": 85.5}}}, "structure": {"cell": {"a": 4.47, "b": 22.611, "c": 3.651}, "sites": [["Ca", "2a", 0, 0, 0], ["Ca", "4i", 0, 0.1702, 0], ["Au", "4j", 0, 0.2856, 0.5], ["Bi", "4j", 0, 0.4166, 0.5]], "relaxed_in": "r²SCAN+rVV10", "starting_structure": "a calculated one from the Alexandria database"}, "ground_state": {"method": "r²SCAN+rVV10", "program": "dft", "energy_above_hull_meV_per_atom": 31, "magnetic_order": "none"}, "notes_on_the_results": {"notes": ["The gradients are for atoms at rest. Vzz is the tensor's principal value of largest size. A coupling is the size of eQVzz/h, for the isotope's tabulated quadrupole moment Q (Stone, IAEA, INDC(NDS)-0833, 2021, and for Bi arXiv:2503.19488). A site's number counts its element's sites in the structure's order.", "By Löwdin's projections in the DFT code, Bi's p orbital along the axis of Vzz holds 1.44 electrons, and the two across it 1.20 each on average. These counts move charge from anions to cations, so they compare only between sites with like neighbours, and to about 0.03 electron. In our tests such counts followed large changes of a gradient, but not always those of about 10%.", "The gradient at Au is less sure than the known error says. Those of linear gold(I) were 11 to 38% too small, and those of square-planar gold(III) up to 1.9 mm/s off, most of all where the measured one is near zero.", "At Ca1, Ca2 and Au, a coarser mesh of k-points may change the gradient by up to a quarter, or by 0.04 × 10²¹ V/m² where it is small."]}, "run_times": {"this_property": ["r²SCAN+rVV10 single point with electric field gradients (7 atoms, 2,160 k-points): 2.5 min on 4 vCPUs (Intel Xeon).", "r²SCAN+rVV10 single point with electric field gradients on a coarser k-mesh as a check (7 atoms, 960 k-points): 1.9 min on 4 vCPUs (Intel Xeon).", "r²SCAN+rVV10 single point (7 atoms, 528 k-points): 32 s on 4 vCPUs (AMD EPYC).", "Together these used 20 vCPU-minutes."]}}